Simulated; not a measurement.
{"material": "amorphous Al₀.₆Si₀.₄O₁.₀₃N₀.₄₄ on InP", "family": "amorphous insulators on silicon, germanium and other cubic channels", "design": {"channel": "InP", "host": "Al", "guest": "Si", "share": 0.4, "nitrogen": 0.3}, "what": "one cell of amorphous Al₀.₆Si₀.₄O₁.₀₃N₀.₄₄", "formula": "Al30N22O52Si20", "method": "Quenched from the melt with the learned potential PET-MAD, which also gave the vibrations, and relaxed with its cell in r²SCAN (our DFT code). The gap with vibrations is from one snapshot, so its difference from the gap at rest is noisy. A gap is at Γ. It passes over one filled level for every 20 anions, and up to as many empty ones that are spread over fewer than ten atoms. The optical permittivity is from r²SCAN in VASP.", "check_against_measurements": {"summary": "This method failed its check, against internal photoemission from one group on 12 channels and photoemission from seven groups on silicon. Between channels, a change in the insulator's conduction edge over the channel's valence edge was 0.68 eV off (root mean square), where 0.5 was allowed and predicting no change gives 0.70. A change of insulator was 0.69 eV off for electrons, against 0.64, and 0.87 for holes, against 0.92. Without silica, both were about twice as far off as predicting no change. Against internal photoemission, the conduction edges of insulators other than silica lay 0.5 eV too low on silicon, on average, and 0.5 eV too high on germanium. Barriers for holes were 0.7 eV too high on average, and Al₂O₃'s and HfO₂'s on silicon 0.9 to 2.3 eV too high. Nine of the alloy channels weren't compared, SiGe among them. The channel's gap, which the barrier for electrons subtracts, is unchecked, as are the density, the permittivity and the bonds.", "properties": {}}, "caveats": ["By our own rule, a cell is partly crystallised if its cations' strongest Bragg peak is over half a perfect crystal's. Glassy ones have 0.15 to 0.4 of it, and some lie between.", "The hybrid's gaps of these glasses can miss those of real films by about 2 eV either way. Silica's is 9.9 eV against a measured 8.9 (Afanas'ev and Stesmans, 2000)."], "quench_ps": 13.8, "partly_crystallised": false, "density_g_cm3": 2.46, "optical_permittivity_zz": 2.615, "gap_ev": {"r2scan": 3.899, "hse06": 4.812, "dielectric_dependent_pbe0": 6.742, "dielectric_dependent_pbe0_with_vibrations": 6.267}, "cations": {"Al": {"anions_around": 4.167, "median_bond_angstrom": 1.809}, "Si": {"anions_around": 4.05, "median_bond_angstrom": 1.685}}, "largest_force_left_ev_angstrom": 0.051, "structure_from_learned_potential": {"lattice_angstrom": [[11.942, 0.0, 0.0], [0.0, 11.942, 0.0], [0.0, 0.0, 11.942]], "sites_fractional": [["O", 0.8772, 0.4459, 0.4718], ["O", 0.7987, 0.613, 0.3183], ["O", 0.0029, 0.3678, 0.0664], ["N", 0.7109, 0.1392, 0.1678], ["Al", 0.8525, 0.31, 0.3849], ["N", 0.2134, 0.5445, 0.7078], ["Al", 0.9913, 0.1005, 0.2762], ["O", 0.9333, 0.0239, 0.6327], ["Al", 0.3088, 0.2091, 0.7979], ["O", 0.459, 0.359, 0.402], ["O", 0.5826, 0.5483, 0.4146], ["O", 0.0933, 0.0202, 0.0062], ["Al", 0.3383, 0.433, 0.9255], ["N", 0.7502, 0.9682, 0.7346], ["Al", 0.6255, 0.9307, 0.8153], ["O", 0.0734, 0.4515, 0.8605], ["Al", 0.7324, 0.3279, 0.8251], ["Al", 0.3371, 0.8805, 0.7821], ["Al", 0.3474, 0.4141, 0.487], ["Al", 0.4704, 0.0642, 0.4091], ["Si", 0.5611, 0.3075, 0.0265], ["Si", 0.6391, 0.2276, 0.2545], ["Si", 0.8498, 0.9186, 0.65], ["Al", 0.7148, 0.6623, 0.2128], ["O", 0.6709, 0.8196, 0.9171], ["Al", 0.9578, 0.1158, 0.5262], ["Si", 0.0922, 0.3622, 0.9651], ["O", 0.2629, 0.8938, 0.9125], ["Al", 0.9508, 0.9726, 0.0009], ["O", 0.6797, 0.0475, 0.9069], ["O", 0.9842, 0.8348, 0.3335], ["Al", 0.6486, 0.1381, 0.0173], ["O", 0.0112, 0.5727, 0.347], ["N", 0.2252, 0.3893, 0.0178], ["Si", 0.3075, 0.6625, 0.4141], ["O", 0.2497, 0.1267, 0.9052], ["Si", 0.4364, 0.0365, 0.6708], ["Al", 0.9209, 0.6943, 0.6121], ["O", 0.3097, 0.0196, 0.1266], ["N", 0.8174, 0.6327, 0.856], ["O", 0.7635, 0.9375, 0.2958], ["O", 0.5061, 0.1828, 0.024], ["Si", 0.7763, 0.0126, 0.1729], ["Al", 0.1639, 0.0412, 0.6582], ["N", 0.6287, 0.7521, 0.3042], ["O", 0.9169, 0.041, 0.1663], ["O", 0.3359, 0.7381, 0.5196], ["N", 0.1547, 0.8941, 0.4778], ["O", 0.2625, 0.2992, 0.5133], ["O", 0.9803, 0.8492, 0.9204], ["N", 0.2126, 0.7869, 0.7219], ["Al", 0.1254, 0.8575, 0.8545], ["Si", 0.3464, 0.4872, 0.7188], ["O", 0.924, 0.0485, 0.3991], ["O", 0.3242, 0.0639, 0.3749], ["N", 0.2712, 0.527, 0.4234], ["O", 0.965, 0.244, 0.2939], ["O", 0.104, 0.701, 0.8763], ["N", 0.4149, 0.5405, 0.8286], ["Si", 0.5422, 0.6445, 0.3276], ["N", 0.6999, 0.2991, 0.3647], ["Si", 0.8892, 0.5259, 0.3565], ["Al", 0.1843, 0.0331, 0.4244], ["Si", 0.7911, 0.0784, 0.8185], ["O", 0.8251, 0.8646, 0.5258], ["Si", 0.7774, 0.5384, 0.7478], ["O", 0.1827, 0.7044, 0.3521], ["N", 0.6848, 0.2848, 0.9636], ["Al", 0.504, 0.4718, 0.1413], ["O", 0.8784, 0.4212, 0.2681], ["O", 0.3771, 0.4392, 0.2052], ["N", 0.3037, 0.9741, 0.6511], ["O", 0.02, 0.7134, 0.5103], ["N", 0.4842, 0.9296, 0.7633], ["N", 0.5665, 0.3316, 0.1767], ["O", 0.1341, 0.0742, 0.2872], ["Si", 0.6223, 0.8875, 0.2766], ["O", 0.5968, 0.6176, 0.9435], ["Al", 0.9246, 0.3726, 0.6051], ["Al", 0.5979, 0.4057, 0.405], ["Al", 0.9996, 0.3638, 0.2078], ["Si", 0.1473, 0.6621, 0.7483], ["O", 0.2004, 0.1809, 0.701], ["N", 0.4904, 0.4277, 0.9887], ["O", 0.907, 0.0707, 0.8942], ["Al", 0.1481, 0.5392, 0.3417], ["Si", 0.0815, 0.7882, 0.4161], ["O", 0.7784, 0.2015, 0.7664], ["Al", 0.0897, 0.1098, 0.8833], ["O", 0.8024, 0.6076, 0.6329], ["N", 0.7496, 0.7155, 0.0762], ["Al", 0.2741, 0.0988, 0.2364], ["O", 0.4283, 0.1538, 0.7405], ["O", 0.0134, 0.6345, 0.7148], ["O", 0.5176, 0.1724, 0.3084], ["Al", 0.2547, 0.8409, 0.5812], ["Si", 0.1619, 0.2515, 0.586], ["O", 0.4138, 0.4611, 0.6074], ["Al", 0.4333, 0.2972, 0.2668], ["O", 0.3006, 0.2447, 0.2237], ["N", 0.112, 0.1273, 0.5281], ["Si", 0.7056, 0.8487, 0.0509], ["O", 0.493, 0.0631, 0.5512], ["O", 0.1348, 0.4207, 0.2474], ["Si", 0.1457, 0.4223, 0.7483], ["O", 0.4118, 0.6754, 0.3257], ["Al", 0.2484, 0.0136, 0.0005], ["O", 0.1011, 0.9955, 0.7837], ["O", 0.5797, 0.5796, 0.2024], ["O", 0.0657, 0.2483, 0.8986], ["Al", 0.9494, 0.7212, 0.8391], ["N", 0.6566, 0.4664, 0.7928], ["N", 0.0749, 0.3541, 0.6411], ["Al", 0.2506, 0.3754, 0.1642], ["Al", 0.8736, 0.9071, 0.3948], ["O", 0.9098, 0.8088, 0.7101], ["O", 0.8127, 0.936, 0.0513], ["O", 0.5393, 0.9524, 0.3536], ["Si", 0.5463, 0.5119, 0.8732], ["O", 0.8468, 0.4155, 0.7281], ["N", 0.2834, 0.3653, 0.7875], ["N", 0.6336, 0.9273, 0.1396], ["O", 0.8941, 0.2487, 0.5215], ["Si", 0.7168, 0.6781, 0.9423]]}, "structure_after_r2scan": {"lattice_angstrom": [[11.698, 0.041, 0.08], [0.041, 12.121, 0.186], [0.08, 0.186, 11.961]], "sites_fractional": [["O", 0.8372, 0.4365, 0.4822], ["O", 0.8206, 0.6205, 0.3181], ["O", 0.9959, 0.3741, 0.0677], ["N", 0.7038, 0.1336, 0.1606], ["Al", 0.8484, 0.3054, 0.385], ["N", 0.2116, 0.5432, 0.7047], ["Al", 0.9866, 0.1031, 0.2717], ["O", 0.9453, 0.0203, 0.6314], ["Al", 0.3094, 0.2082, 0.7945], ["O", 0.4607, 0.3548, 0.4004], ["O", 0.5879, 0.5381, 0.4133], ["O", 0.095, 0.0147, 0.0065], ["Al", 0.3366, 0.4327, 0.923], ["N", 0.753, 0.9792, 0.7331], ["Al", 0.6278, 0.9379, 0.8165], ["O", 0.0662, 0.4445, 0.8567], ["Al", 0.7376, 0.3343, 0.824], ["Al", 0.3397, 0.8815, 0.778], ["Al", 0.352, 0.4124, 0.4885], ["Al", 0.4713, 0.0603, 0.4038], ["Si", 0.5619, 0.3128, 0.0239], ["Si", 0.6379, 0.2229, 0.2483], ["Si", 0.8524, 0.9225, 0.6511], ["Al", 0.725, 0.6606, 0.2156], ["O", 0.6729, 0.8242, 0.9174], ["Al", 0.9602, 0.1153, 0.5232], ["Si", 0.0883, 0.3611, 0.9669], ["O", 0.2686, 0.891, 0.9126], ["Al", 0.9527, 0.9672, 0.9958], ["O", 0.6804, 0.0528, 0.9058], ["O", 0.9831, 0.8398, 0.3306], ["Al", 0.6481, 0.1447, 0.0115], ["O", 0.0118, 0.5382, 0.4129], ["N", 0.2217, 0.3927, 0.0177], ["Si", 0.3062, 0.6587, 0.4136], ["O", 0.2534, 0.1224, 0.9028], ["Si", 0.4386, 0.0377, 0.6642], ["Al", 0.9208, 0.7004, 0.6153], ["O", 0.3122, 0.0239, 0.1249], ["N", 0.8176, 0.633, 0.8574], ["O", 0.7578, 0.9373, 0.2994], ["O", 0.5026, 0.1923, 0.0151], ["Si", 0.7706, 0.0084, 0.1713], ["Al", 0.162, 0.0421, 0.6593], ["N", 0.6327, 0.7446, 0.3068], ["O", 0.912, 0.0395, 0.1688], ["O", 0.3326, 0.7348, 0.5157], ["N", 0.1594, 0.8959, 0.4693], ["O", 0.2664, 0.2994, 0.5186], ["O", 0.9824, 0.8452, 0.9201], ["N", 0.2184, 0.7865, 0.7211], ["Al", 0.1298, 0.8537, 0.8559], ["Si", 0.3472, 0.4851, 0.7158], ["O", 0.9226, 0.0509, 0.3991], ["O", 0.3244, 0.0674, 0.3699], ["N", 0.274, 0.5252, 0.4265], ["O", 0.9605, 0.2446, 0.2885], ["O", 0.1087, 0.6975, 0.8775], ["N", 0.4115, 0.5398, 0.8245], ["Si", 0.5459, 0.6366, 0.3275], ["N", 0.6981, 0.2873, 0.3586], ["Si", 0.8842, 0.5202, 0.3778], ["Al", 0.1845, 0.0362, 0.4206], ["Si", 0.7938, 0.0847, 0.8158], ["O", 0.8226, 0.8727, 0.5291], ["Si", 0.7779, 0.5427, 0.7498], ["O", 0.1754, 0.6982, 0.3529], ["N", 0.6889, 0.2892, 0.962], ["Al", 0.5075, 0.4726, 0.1418], ["O", 0.8805, 0.4262, 0.2817], ["O", 0.3767, 0.4419, 0.2053], ["N", 0.3045, 0.9742, 0.6453], ["O", 0.0183, 0.7253, 0.5118], ["N", 0.4871, 0.9335, 0.7598], ["N", 0.5661, 0.33, 0.1725], ["O", 0.1323, 0.0788, 0.2834], ["Si", 0.6199, 0.8791, 0.2799], ["O", 0.5906, 0.6265, 0.937], ["Al", 0.9163, 0.3688, 0.6054], ["Al", 0.6032, 0.3966, 0.4065], ["Al", 0.9954, 0.3686, 0.209], ["Si", 0.1518, 0.6622, 0.7484], ["O", 0.1928, 0.1799, 0.7048], ["N", 0.4913, 0.434, 0.9894], ["O", 0.9115, 0.0705, 0.8905], ["Al", 0.1437, 0.5351, 0.3548], ["Si", 0.0825, 0.7937, 0.4134], ["O", 0.7832, 0.2086, 0.7646], ["Al", 0.0916, 0.1089, 0.8839], ["O", 0.8026, 0.6125, 0.634], ["N", 0.75, 0.7138, 0.0745], ["Al", 0.275, 0.1045, 0.2311], ["O", 0.4273, 0.1535, 0.7294], ["O", 0.015, 0.6405, 0.717], ["O", 0.5138, 0.1694, 0.3034], ["Al", 0.2573, 0.842, 0.5765], ["Si", 0.16, 0.2513, 0.5864], ["O", 0.4197, 0.4577, 0.6069], ["Al", 0.4311, 0.2989, 0.2664], ["O", 0.2958, 0.2505, 0.2223], ["N", 0.1164, 0.1295, 0.526], ["Si", 0.7067, 0.8465, 0.0519], ["O", 0.4993, 0.0635, 0.5445], ["O", 0.1285, 0.4329, 0.2476], ["Si", 0.1421, 0.421, 0.7448], ["O", 0.4135, 0.671, 0.3241], ["Al", 0.2526, 0.0093, 0.9993], ["O", 0.1053, 0.9931, 0.7878], ["O", 0.5878, 0.5752, 0.2033], ["O", 0.0663, 0.2436, 0.9129], ["Al", 0.9514, 0.7203, 0.8407], ["N", 0.6565, 0.4714, 0.7949], ["N", 0.0708, 0.3531, 0.6397], ["Al", 0.2472, 0.384, 0.1648], ["Al", 0.8721, 0.9116, 0.3957], ["O", 0.9062, 0.8108, 0.7133], ["O", 0.8147, 0.9332, 0.0514], ["O", 0.531, 0.9423, 0.3535], ["Si", 0.5442, 0.5182, 0.8729], ["O", 0.8472, 0.419, 0.7306], ["N", 0.2828, 0.3635, 0.7856], ["N", 0.6335, 0.9203, 0.1423], ["O", 0.897, 0.2472, 0.5203], ["Si", 0.7149, 0.6814, 0.9415]]}, "run_times": ["r²SCAN and HSE06 on the channel's crystal in our DFT code (8 atoms): 28 s on 16 vCPUs (AMD EPYC).", "melt, quench and vibrations of the glass with PET-MAD, 6 runs (124 atoms): 3,126 to 3,215 s each on 4 vCPUs (AMD EPYC).", "r²SCAN relaxation of the glass in our DFT code, 6 runs (124 atoms): 217 to 723 s each on 16 vCPUs (AMD EPYC).", "levels of the glass in our DFT code, once with HSE06 and twice with dielectric-dependent PBE0, 6 runs (124 atoms): 172 to 326 s each on 16 vCPUs (AMD EPYC, Intel Xeon).", "melt and quench of the insulator on the channel with PET-MAD, 10 runs (272 atoms): 812 to 1,761 s each on 16 vCPUs (AMD EPYC, Intel Xeon).", "r²SCAN relaxation of the stack in our DFT code, 10 runs (272 atoms): 129 to 688 s each on 16 vCPUs (AMD EPYC, Intel Xeon)."]}